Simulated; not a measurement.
{"material": "amorphous SiO₂/largely crystalline HfO₂ with an oxide layer of Dy, at 3.6×10¹⁴ cations/cm²", "family": "thinner and thicker dipole layers between amorphous silica and largely crystalline hafnia", "design": {"dopant": "Dy", "codopant": null, "share": 50, "cations": 4}, "added_cations_1e14_per_cm2": {"Dy": 3.63}, "method": "Learned potentials made this structure. NEP89 quenched the two films, and PET-MAD relaxed them, and then, with every mass set to 25 u, melted the middle of the stack at 5000 K, held it at 3200 K for 4.5 ps, cooled it to 1400 K in 9 ps and then to 100 K, and relaxed it. r²SCAN in our DFT code at 500 eV (PAW, Γ point, dipole correction) then relaxed it for up to 12 steps, towards 0.12 eV/Å. Atoms tagged 0 stayed where the potentials put them, and those tagged 2 moved as one body. The undoped stacks' and crystalline oxides' values were calculated beforehand in our DFT code, with the same PAW files. A threshold shift is the vacuum step of a blank, which is the same stack with a layer of HfO₂, less this stack's. The learned potential is poor for open 4f shells, so it melted Y in place of Dy, and only the DFT relaxation tells the two apart. There Dy is trivalent, with its 4f electrons held in the core, so their levels are left out of the gap. The blank's layer has as many cations as this one. What HSE06 adds to the blank is taken from a blank with eight. No cell was tested for whether bonds still join the silica to the hafnia.", "check_against_measurements": "At this dose the method failed its check. With La, Al and Y, mean shifts from the blank were 0.165 V off, where predicting no shift gives 0.166, though the three came out in the measured order. From the stack with no layer, which wasn't the check's zero, they were 0.05 V off. The measured values were interpolated or scaled from other doses, and the other elements and quantities are unchecked at this one. Measured with Dy alone, in other stacks: about −0.25 V from a 1 nm cap, of which an unknown share reached the interface (Van Elshocht et al., Journal of Vacuum Science and Technology B 27, 209, 2009).", "limits": "There is no silicon channel, gate metal or fixed charge, and the layer was put at the interface by hand. The potentials have no explicit long-range electrostatics. PET-MAD's energies favour large dipoles more than r²SCAN's do, so it probably exaggerates differences between layers. The slab's free faces can set its gap. The melt's height is fixed by an assumed volume for each oxide, which the added thickness mostly repeats.", "note": "This is one small glass. Its step scatters from glass to glass by 0.6 to 1.2 V, depending on the layer, so only the mean of many is a prediction. A state's shares are as our DFT code divides it among the atoms, and another division would give other shares.", "caution": "Some of these results are doubtful; see the notes after them.", "zero_of_the_shifts": "The blank only adds HfO₂ to HfO₂, which should shift nothing, yet its vacuum step lies 0.21 ± 0.05 V from that of the stack with no layer, for an unknown cause. So the zero of these shifts is unsure by about that much, and those from the blank were mostly more negative than the measured ones. This layer's mean shift is negative from the blank and positive from the stack with no layer, so the calculation doesn't show which way it moves a threshold.", "threshold_shift_of_all_cells_V": {"mean": -0.096, "standard_error": 0.072, "cells": 127, "mean_from_the_stack_with_no_layer": 0.116}, "r2SCAN": {"vacuum_step_hafnia_less_silica_eV": -0.172, "slab_gap_eV": 3.919, "highest_filled_state_shares": {"O": 0.95, "Si": 0.0, "Hf": 0.05, "Dy": 0.0}, "lowest_empty_state_shares": {"O": 0.61, "Si": 0.08, "Hf": 0.28, "Dy": 0.04}, "threshold_shift_V": -1.239, "largest_force_left_eV_per_angstrom": 0.083, "dopants": {"Dy": {"effective_coordination_number": 5.04, "oxygen_bond_angstrom": 2.254, "share_of_its_oxygens_on_Si": 0.67, "share_of_its_oxygens_on_Hf": 0.33}}, "Si_O_Si_bridges": 41, "oxygens_on_one_Si": 14, "O_O_bonds": 0}, "structure_from_the_learned_potentials": {"cell_angstrom": [10.5, 10.5, 28.0], "elements": "O Si O Si O O Si Si O Si O Si O O O O Si O O O O Si Si O O O Si O O O O O Si O O O O Si O O O O Si O O Si Si Si O O O Si O O Si O O O O O O Si Si O O O O O Si Si Si Si O Hf O O Hf O O O Hf Hf O O O Hf O Hf O Hf O O Hf O O O O Hf O O O O O Hf Hf O O Hf Hf O O Hf Hf O Hf O O Hf O O O O O O O O Hf O Hf O Hf O O O O O O Hf O O O Hf Hf Hf Dy O O Dy O Dy O O O Dy", "tags": "0011100001111100010101111001100101010111011010111111001101100000000000111122222221121211112122221211111121212222222221211112222111221212111121111111111111", "positions_angstrom": [[10.264, 2.8, 5.421], [2.263, 7.018, 6.965], [4.478, 4.48, 12.002], [6.226, 9.886, 12.375], [2.567, 8.773, 10.378], [3.798, 2.827, 8.21], [10.419, 5.594, 7.461], [8.931, 3.667, 5.93], [3.517, 6.931, 5.962], [1.834, 10.118, 9.899], [5.209, 1.763, 10.008], [3.693, 2.114, 9.627], [9.242, 4.645, 12.519], [2.919, 0.74, 9.562], [2.628, 7.058, 8.546], [5.298, 7.05, 7.786], [6.586, 6.3, 8.378], [1.104, 0.929, 13.852], [7.691, 7.498, 8.443], [5.532, 8.582, 13.026], [1.378, 5.684, 6.782], [1.115, 10.168, 12.803], [6.065, 6.25, 15.784], [9.332, 2.796, 10.027], [10.315, 9.215, 12.937], [4.754, 1.205, 6.269], [3.985, 2.627, 6.606], [5.725, 9.833, 10.817], [1.087, 0.148, 11.23], [5.816, 10.239, 8.24], [1.142, 0.468, 6.051], [2.402, 9.235, 13.2], [9.658, 3.0, 8.491], [3.661, 2.333, 13.084], [2.437, 2.69, 6.058], [1.612, 3.946, 12.644], [10.167, 6.987, 8.237], [8.266, 5.837, 12.017], [6.074, 5.552, 9.735], [4.75, 6.684, 14.927], [7.506, 3.908, 5.144], [9.346, 8.52, 10.436], [6.098, 0.426, 9.7], [3.308, 9.922, 7.361], [7.121, 2.958, 11.589], [5.055, 7.336, 6.199], [9.068, 8.691, 12.086], [9.036, 7.324, 9.396], [8.82, 6.001, 10.4], [9.247, 1.474, 12.148], [7.637, 0.902, 9.918], [5.314, 5.66, 11.172], [1.452, 8.335, 6.457], [1.031, 9.946, 8.458], [2.735, 7.19, 10.16], [2.841, 3.13, 10.574], [5.306, 8.948, 5.975], [1.552, 6.307, 10.772], [4.16, 6.794, 10.918], [5.923, 6.235, 5.333], [10.247, 4.506, 8.643], [1.723, 9.815, 7.036], [6.281, 4.722, 5.905], [6.855, 5.044, 7.394], [4.933, 3.802, 5.977], [8.547, 2.899, 7.312], [9.44, 5.187, 6.24], [0.447, 2.175, 7.906], [0.943, 2.064, 6.336], [4.836, 10.209, 6.934], [3.095, 3.499, 12.162], [8.234, 1.978, 11.03], [2.419, 5.237, 17.134], [0.454, 9.587, 17.489], [0.626, 6.404, 22.793], [0.621, 8.846, 22.855], [9.375, 2.458, 22.432], [2.372, 6.454, 20.834], [4.121, 6.403, 22.792], [2.373, 1.206, 20.85], [2.372, 7.7, 22.424], [4.029, 3.835, 17.097], [2.276, 2.764, 16.636], [9.372, 9.178, 21.041], [7.528, 7.754, 19.037], [5.875, 2.458, 22.432], [3.984, 9.651, 15.441], [5.986, 1.238, 18.663], [6.636, 5.807, 12.145], [2.552, 6.527, 18.69], [5.869, 6.458, 20.834], [0.661, 5.627, 19.069], [0.625, 5.041, 21.316], [2.373, 3.924, 21.035], [7.624, 8.846, 22.856], [0.623, 3.603, 22.851], [10.051, 3.122, 15.944], [9.372, 7.702, 22.425], [4.174, 2.451, 18.521], [4.013, 0.032, 19.15], [7.136, 5.208, 15.18], [4.345, 7.732, 18.523], [5.847, 0.686, 13.199], [7.725, 9.218, 17.626], [4.123, 10.293, 21.332], [0.794, 10.47, 19.172], [9.376, 6.454, 20.838], [9.181, 6.378, 18.77], [7.624, 10.294, 21.335], [5.874, 3.929, 21.037], [7.624, 1.161, 22.809], [2.373, 2.456, 22.433], [0.623, 10.293, 21.333], [9.377, 3.924, 21.033], [7.626, 5.04, 21.314], [0.626, 1.159, 22.809], [4.121, 8.844, 22.853], [0.695, 4.039, 17.355], [4.124, 1.158, 22.808], [6.958, 2.591, 17.596], [4.126, 5.256, 19.194], [9.222, 10.238, 16.767], [0.85, 2.833, 18.85], [5.874, 9.182, 21.045], [7.626, 3.603, 22.847], [5.874, 1.21, 20.85], [5.872, 7.7, 22.424], [7.818, 9.637, 12.33], [3.882, 9.383, 17.487], [7.535, 0.003, 19.181], [4.123, 5.04, 21.316], [2.372, 9.179, 21.042], [7.524, 5.206, 19.202], [9.374, 1.205, 20.852], [8.743, 7.222, 12.684], [7.621, 6.406, 22.787], [2.058, 8.182, 17.555], [2.281, 1.492, 18.726], [9.74, 8.033, 17.841], [5.476, 5.335, 17.048], [4.122, 3.601, 22.849], [8.031, 3.669, 16.279], [3.965, 8.32, 14.039], [5.957, 6.47, 18.748], [5.992, 2.795, 13.424], [5.856, 10.19, 17.313], [9.334, 5.056, 17.261], [3.081, 1.356, 15.01], [4.704, 2.885, 15.52], [9.946, 2.608, 13.77], [2.257, 0.229, 17.05], [7.882, 2.682, 14.589], [6.678, 7.495, 16.664], [0.353, 4.633, 10.987]]}, "structure_after_r2SCAN": {"cell_angstrom": [10.5, 10.5, 28.0], "elements": "O Si O Si O O Si Si O Si O Si O O O O Si O O O O Si Si O O O Si O O O O O Si O O O O Si O O O O Si O O Si Si Si O O O Si O O Si O O O O O O Si Si O O O O O Si Si Si Si O Hf O O Hf O O O Hf Hf O O O Hf O Hf O Hf O O Hf O O O O Hf O O O O O Hf Hf O O Hf Hf O O Hf Hf O Hf O O Hf O O O O O O O O Hf O Hf O Hf O O O O O O Hf O O O Hf Hf Hf Dy O O Dy O Dy O O O Dy", "tags": "0011100001111100010101111001100101010111011010111111001101100000000000111122222221121211112122221211111121212222222221211112222111221212111121111111111111", "positions_angstrom": [[10.264, 2.8, 5.421], [2.263, 7.018, 6.965], [4.476, 4.492, 11.983], [6.186, 9.882, 12.358], [2.553, 8.787, 10.375], [3.798, 2.827, 8.21], [10.419, 5.594, 7.461], [8.931, 3.667, 5.93], [3.517, 6.931, 5.962], [1.816, 10.129, 9.896], [5.183, 1.77, 10.02], [3.672, 2.128, 9.63], [9.247, 4.627, 12.504], [2.9, 0.756, 9.572], [2.628, 7.058, 8.546], [5.298, 7.05, 7.786], [6.586, 6.3, 8.378], [1.036, 0.99, 13.792], [7.691, 7.498, 8.443], [5.434, 8.606, 12.997], [1.378, 5.684, 6.782], [1.041, 10.223, 12.76], [5.97, 6.299, 15.645], [9.334, 2.794, 10.026], [10.265, 9.245, 12.926], [4.754, 1.205, 6.269], [3.985, 2.627, 6.606], [5.695, 9.839, 10.798], [1.013, 0.175, 11.181], [5.816, 10.239, 8.24], [1.142, 0.468, 6.051], [2.327, 9.292, 13.129], [9.658, 3.0, 8.491], [3.643, 2.301, 12.99], [2.437, 2.69, 6.058], [1.637, 4.009, 12.644], [10.167, 6.987, 8.237], [8.268, 5.822, 12.006], [6.058, 5.552, 9.723], [4.618, 6.675, 14.808], [7.506, 3.908, 5.144], [9.34, 8.512, 10.432], [6.075, 0.441, 9.697], [3.308, 9.922, 7.361], [7.106, 3.01, 11.551], [5.055, 7.336, 6.199], [9.044, 8.67, 12.076], [9.035, 7.316, 9.394], [8.817, 5.99, 10.388], [9.174, 1.444, 12.143], [7.608, 0.924, 9.905], [5.309, 5.674, 11.161], [1.452, 8.335, 6.457], [1.031, 9.946, 8.458], [2.719, 7.204, 10.156], [2.814, 3.174, 10.543], [5.306, 8.948, 5.975], [1.53, 6.328, 10.767], [4.145, 6.798, 10.9], [5.923, 6.235, 5.333], [10.247, 4.506, 8.643], [1.723, 9.815, 7.036], [6.281, 4.722, 5.905], [6.855, 5.044, 7.394], [4.933, 3.802, 5.977], [8.547, 2.899, 7.312], [9.44, 5.187, 6.24], [0.447, 2.175, 7.906], [0.943, 2.064, 6.336], [4.836, 10.209, 6.934], [3.09, 3.518, 12.136], [8.204, 1.997, 11.016], [2.324, 5.334, 16.994], [0.356, 9.683, 17.342], [0.516, 6.485, 22.655], [0.51, 8.927, 22.717], [9.265, 2.539, 22.294], [2.261, 6.534, 20.696], [4.011, 6.484, 22.654], [2.262, 1.286, 20.712], [2.261, 7.78, 22.286], [3.922, 3.92, 16.997], [2.174, 2.851, 16.52], [9.262, 9.259, 20.903], [7.406, 7.835, 18.871], [5.764, 2.539, 22.294], [3.898, 9.692, 15.334], [5.876, 1.306, 18.544], [6.636, 5.846, 12.117], [2.446, 6.611, 18.557], [5.759, 6.538, 20.696], [0.555, 5.704, 18.928], [0.515, 5.121, 21.178], [2.262, 4.004, 20.897], [7.513, 8.927, 22.718], [0.513, 3.683, 22.713], [9.932, 3.154, 15.915], [9.262, 7.782, 22.287], [4.066, 2.523, 18.4], [3.908, 0.102, 19.026], [7.039, 5.253, 15.04], [4.238, 7.797, 18.382], [5.871, 0.704, 13.162], [7.625, 9.309, 17.468], [4.012, 10.373, 21.194], [0.687, 10.56, 19.03], [9.265, 6.534, 20.7], [9.074, 6.477, 18.641], [7.514, 10.375, 21.197], [5.764, 4.009, 20.899], [7.514, 1.241, 22.671], [2.263, 2.536, 22.295], [0.512, 10.373, 21.195], [9.266, 4.005, 20.895], [7.516, 5.121, 21.176], [0.516, 1.24, 22.671], [4.011, 8.925, 22.715], [0.6, 4.137, 17.252], [4.014, 1.239, 22.67], [6.848, 2.681, 17.513], [4.014, 5.324, 19.045], [9.128, 10.307, 16.585], [0.763, 2.937, 18.745], [5.764, 9.263, 20.907], [7.516, 3.684, 22.709], [5.763, 1.29, 20.712], [5.762, 7.781, 22.286], [7.761, 9.557, 12.316], [3.784, 9.456, 17.381], [7.436, 0.079, 19.03], [4.012, 5.12, 21.178], [2.262, 9.259, 20.904], [7.422, 5.289, 19.056], [9.264, 1.286, 20.714], [8.782, 7.19, 12.679], [7.511, 6.486, 22.649], [1.949, 8.265, 17.438], [2.168, 1.577, 18.611], [9.638, 8.162, 17.776], [5.402, 5.393, 16.923], [4.012, 3.682, 22.711], [7.932, 3.753, 16.223], [3.854, 8.336, 13.975], [5.854, 6.543, 18.618], [5.941, 2.806, 13.395], [5.743, 10.283, 17.176], [9.239, 5.173, 17.114], [2.999, 1.407, 14.954], [4.608, 2.944, 15.428], [9.844, 2.628, 13.766], [2.176, 0.316, 16.924], [7.801, 2.717, 14.555], [6.572, 7.576, 16.475], [0.37, 4.62, 10.984]]}, "notes_on_the_results": {"known_limit": "Where our DFT code holds a lanthanide's 4f shell in the core, it uses pslibrary's PAW files with an added f projector. That projector was set by agreement with VASP, so a repeat in VASP isn't wholly independent. "}, "run_times": ["melt and quench of 2 cells with the learned potential PET-MAD, 64 runs (154 atoms): 2,453 to 8,651 s each on 4 vCPUs (AMD EPYC, Intel Xeon).", "r²SCAN relaxation in our DFT code, 128 runs (154 atoms): 119 to 1,497 s each on 16 vCPUs (AMD EPYC, Intel Xeon).", "HSE06 single point in our DFT code, 4 runs (154 atoms): 420 to 805 s each on 16 vCPUs (AMD EPYC, Intel Xeon)."]}